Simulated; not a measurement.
{"formula": "CuFeV2O7", "space_group": "C2", "property": "electric field gradients and quadrupole couplings", "method": {"name": "r²SCAN+U (U = 2.5 eV on Fe and 1 eV on V)", "program": "dft", "known_error": "In our tests on 74 crystals, none a known magnet or with a U, 83 quadrupole couplings lay typically 10% from the measured ones, but small ones can be far off, and in four salts with nearly degenerate d orbitals Fe's Mössbauer splittings were mostly 1.6 to 3 times too large."}, "notes": ["The gradients are for atoms at rest. Vzz is the tensor's principal value of largest size. A coupling is the size of eQVzz/h, for the isotope's tabulated quadrupole moment Q (Stone, IAEA, INDC(NDS)-0833, 2021). A site's number counts its element's sites in the structure's order.", "The gradients are those of the magnetic state, whose order, uneven filling of the orbitals or slight distortion can give a site a gradient or an asymmetry that the structure's symmetry forbids. Where it makes a site's atoms differ, the largest is given. An NQR line leaves out the hyperfine field of that order, which would split it.", "The remaining notes are on the crystal's structure and ground state.", "r²SCAN binds monovalent Cu in oxides too weakly against divalent Cu and the metal, by about 0.1 eV for each Cu atom in our test against measurement. So it makes Cu₂O unstable against CuO and Cu, though the real one is stable.", "In our tests on oxides, the gap in r²SCAN with a U missed measured ones by 0.5 eV on average, and was about as often too wide as too narrow.", "r²SCAN+U can choose the wrong magnetic order, or give one to a crystal that really has none."], "caution": "Some of these results are doubtful; see the notes after them.", "structure": {"cell": {"a": 6.806, "b": 8.171, "c": 4.951, "beta": 105.97}, "sites": [["Cu", "2a", 0, 0, 0], ["Fe", "2a", 0, 0.3726, 0], ["V", "4c", 0.2161, 0.7196, 0.4058], ["O", "2b", 0, 0.7921, 0.5], ["O", "4c", 0.0966, 0.1917, 0.2797], ["O", "4c", 0.158, 0.5353, 0.2584], ["O", "4c", 0.2493, 0.8609, 0.1612]], "relaxed_in": "r²SCAN+U (U = 2.5 eV on Fe and 1 eV on V)", "starting_structure": "a calculated one from the Open Quantum Materials Database"}, "values": {"sites": {"Cu": {"Vzz_1e21_V_per_m2": 3.87, "asymmetry": 0.19, "Vzz_axis": "at 69° to its shortest bond (to O)", "isotope": "63Cu", "quadrupole_coupling_size_MHz": 20.6, "highest_NQR_line_MHz": 10.3}, "Fe": {"Vzz_1e21_V_per_m2": 3.01, "asymmetry": 0.01}, "V": {"Vzz_1e21_V_per_m2": 4.91, "asymmetry": 0.86, "isotope": "51V", "quadrupole_coupling_size_MHz": 6.18, "highest_NQR_line_MHz": 1.22}, "O1": {"Vzz_1e21_V_per_m2": 3.87, "asymmetry": 0.25, "isotope": "17O", "quadrupole_coupling_size_MHz": 2.4, "highest_NQR_line_MHz": 0.711}, "O2": {"Vzz_1e21_V_per_m2": -3.09, "asymmetry": 0.93, "isotope": "17O", "quadrupole_coupling_size_MHz": 1.91, "highest_NQR_line_MHz": 0.511}, "O3": {"Vzz_1e21_V_per_m2": 3.47, "asymmetry": 0.65, "isotope": "17O", "quadrupole_coupling_size_MHz": 2.14, "highest_NQR_line_MHz": 0.601}, "O4": {"Vzz_1e21_V_per_m2": -4.6, "asymmetry": 0.32, "isotope": "17O", "quadrupole_coupling_size_MHz": 2.84, "highest_NQR_line_MHz": 0.837}}}, "ground_state": {"method": "r²SCAN+U", "program": "dft", "energy_above_hull_meV_per_atom": 12, "magnetic_order": "antiferromagnetic"}, "notes_on_the_results": {"notes": ["By Löwdin's projections, Cu's d orbitals hold 9.63 electrons, and dxy + dx²−y² − (dxz + dyz)/2 − dz² is −0.11, with z along the axis of Vzz. These counts move charge from anions to cations, so they compare only between sites with like neighbours, and to about 0.03 electron. A positive imbalance makes Vzz more positive, but uneven p orbitals, which aren't counted, often outweigh it.", "Where the asymmetry is near 1, Vzz's sign and axis say little."]}, "run_times": {"this_property": ["r²SCAN+U single point with electric field gradients (22 atoms, 144 k-points, spin-polarised): 35 s on 16 vCPUs (AMD EPYC).", "r²SCAN+U single point (22 atoms, 144 k-points, spin-polarised): 42 s on 16 vCPUs (AMD EPYC).", "Together these used 21 vCPU-minutes."]}}